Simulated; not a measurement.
{"formula": "Hg3S2ICl", "space_group": "C2/m", "property": "relaxed structure and formation energy", "method": {"name": "r²SCAN+rVV10", "program": "dft"}, "notes": ["The values with spin–orbit coupling rest on a further run, with no atom moved. All the others leave it out.", "The hull is built from a list of measured and predicted phases of these elements, in the same method. Most of those were relaxed by a learned potential and then loosely by DFT, which in a few left the potential's cell as it was.", "A label such as Hg1 counts that element's sites, in the structure's order.", "Our list of phases has no other structure of this formula, so none was compared.", "The gap in r²SCAN+rVV10 is typically 20 to 30% too narrow, by our tests.", "With spin–orbit coupling a gap in r²SCAN+rVV10 is usually too narrow, so it needn't be nearer the real one than the gap without."], "caution": "Some of these results are doubtful; see the notes after them.", "values": {"formation_energy_eV_per_atom": -0.411, "energy_above_hull_meV_per_atom": 17, "cohesive_energy_eV_per_atom": 2.0, "band_gap_eV": 1.71, "gap_is_direct": false, "least_direct_gap_eV": 1.8, "density_g_per_cm3": 6.98, "volume_Å3_per_atom": 28.16, "magnetic_order": "none", "formation_energy_with_spin_orbit_eV_per_atom": -0.41, "band_gap_with_spin_orbit_eV": 1.54, "least_direct_gap_with_spin_orbit_eV": 1.71, "dimensions_of_bonding": 3, "is_polar": false, "nearest_neighbours_Å": {"Hg–S": 2.42, "Hg–Cl": 2.79, "Hg–I": 3.03}, "neighbours": {"Hg1 and Hg2": "2 S at 2.42 Å (175 to 180° apart), 2 Cl at 3.07 to 3.15 Å and 2 I at 3.26 to 3.38 Å", "Hg3": "2 S at 2.43 Å (162° apart), 3 I (1 at 3.03, 1 at 3.34 and 1 at 3.83 Å), 1 Cl at 3.38 Å and 4 Hg (2 at 3.53 and 2 at 3.64 Å)", "Hg4": "2 S at 2.46 Å (163° apart), 1 Cl at 2.79 Å, 3 I (1 at 3.26, 1 at 3.42 and 1 at 3.70 Å) and 4 Hg (2 at 3.67 and 2 at 3.69 Å)", "Hg5": "2 S at 2.43 and 2.44 Å (161° apart), 2 Cl at 2.79 and 3.33 Å, 2 I at 3.21 and 3.76 Å and 4 Hg (1 at 3.63, 2 at 3.64 and 1 at 3.69 Å)", "S1 and S2": "3 Hg at 2.42 to 2.46 Å", "I1": "5 Hg at 3.03 to 3.42 Å", "I2": "9 Hg at 3.26 to 3.83 Å", "Cl1": "7 Hg at 3.07 to 3.38 Å", "Cl2": "3 Hg at 2.79 Å"}, "lowest_mixture_of_other_formulas": [{"formula": "Hg3S2Cl2", "space_group": "I2_13", "share_of_atoms": 0.5, "formation_energy_eV_per_atom": -0.562, "structure_is_from": "the Materials Project"}, {"formula": "Hg3S2I2", "space_group": "Imma", "share_of_atoms": 0.5, "formation_energy_eV_per_atom": -0.294, "structure_is_from": "the Materials Project"}], "energy_above_that_mixture_meV_per_atom": 17}, "measured": ["Measured at an unlisted temperature: a = 16.827 Å, b = 9.117 Å, c = 13.064 Å and β = 129.64° (Pervukhina et al., The Canadian Mineralogist, 2004; COD 9004833). The relaxed volume is 2.2% larger. In the measured cell, the relaxed fractional coordinates put the farthest atom 0.32 Å from its measured place. One Hg atom's 2 nearest S in the measured crystal lie at a mean of 2.24 Å, and in the relaxed one the same atoms lie at a mean of 2.42 Å. Either the calculation or the measurement may be at fault, since published coordinates are often much less sure than the cell.", "Measured: density 7.13 g/cm³ (monoclinic, calculated from X-ray cell).", "Measured: volume 27.56 Å³/atom (diffraction)."], "structure": {"cell": {"a": 18.52, "b": 8.884, "c": 13.189, "beta": 133.38}, "sites": [["Hg", "4e", 0.25, 0.25, 0], ["Hg", "4g", 0, 0.2157, 0], ["Hg", "4i", 0.0935, 0, 0.7157], ["Hg", "4i", 0.3846, 0, 0.7247], ["Hg", "8j", 0.2318, 0.2846, 0.7091], ["S", "8j", 0.1195, 0.2266, 0.2519], ["S", "8j", 0.1214, 0.2697, 0.7486], ["I", "4i", 0.1317, 0, 0.5023], ["I", "4i", 0.378, 0, 0.9988], ["Cl", "4i", 0.1325, 0, 0.0062], ["Cl", "4i", 0.3726, 0, 0.5024]], "relaxed_in": "r²SCAN+rVV10", "before_relaxation": {"source": "a measured one from the Crystallography Open Database", "space_group": "C2/m", "cell": {"a": 16.827, "b": 9.117, "c": 13.064, "beta": 129.64}, "sites": [["Hg", "4e", 0.25, 0.25, 0], ["Hg", "4g", 0, 0.227, 0], ["Hg", "4i", 0.0937, 0, 0.7342], ["Hg", "4i", 0.4045, 0, 0.7535], ["Hg", "8j", 0.2296, 0.284, 0.7048], ["S", "8j", 0.0984, 0.2315, 0.2218], ["S", "8j", 0.1213, 0.2669, 0.7688], ["I", "4i", 0.1371, 0, 0.5126], ["I", "4i", 0.3667, 0, 0.9731], ["Cl", "4i", 0.1461, 0, 0.0162], ["Cl", "4i", 0.3773, 0, 0.4899]]}}, "notes_on_the_results": {"notes": ["DFT reaches this structure both by itself and after a learned potential has taken the relaxation's first steps. No distortion of lower symmetry was looked for, except any that an order of spins or orbitals brings, so the crystal may be unstable against one.", "Its cell's a ends 10% longer than in the measured structure from which it began, which is beyond the usual error.", "Through their 2 S, 2 I and 2 Cl, Hg1 and Hg2 each share faces with 4 Hg, edges with 4 Hg, and corners with 12 Hg (Hg–Cl/I–Hg 111 to 175°). Through their 2 S, 3 I and 1 Cl, Hg3 and Hg4 each share faces with 4 Hg, edges with 2 Hg, and corners with 10 Hg (Hg–I/Cl–Hg 115 to 175°). Through its 2 S, 2 I and 2 Cl, Hg5 shares faces with 4 Hg, edges with 2 Hg, and corners with 8 Hg (Hg–Cl/I–Hg 111 to 133°).", "The formation energy is relative to solid Hg, orthorhombic S₈, solid I₂ and Cl₂ molecules.", "No moments survive from a start with parallel spins.", "The band gap is indirect, from a point near k = (1, 0.33, −0.5) to Γ. The least direct gap lies at Γ. Here k is in the reciprocal axes of the conventional cell.", "Its band edges weren't searched for again with spin–orbit coupling, so its gap with that may be too wide."], "on_the_method": {"known_error": "On compounds with a large volume per atom in our tests, it missed measured formation enthalpies by 0.06 eV per atom and volumes by 1.7% on average. Its competing phases and elements may have used any of our builds. Put on one zero, their energies agreed within 0.13 meV per atom in nine of ten, but about one magnetic run in fifty ended in another state."}}, "run_times": {"relaxation_and_ground_state": ["r²SCAN+rVV10 single point, 2 runs (28 atoms, 16 k-points, spin-polarised): 26 to 28 s each on 16 vCPUs (Intel Xeon).", "r²SCAN+rVV10 single point (28 atoms, 12 k-points): 48 s on 4 vCPUs (Intel Xeon).", "r²SCAN+rVV10 relaxation, 4 runs (28 atoms): from 16 s (12 k-points, 2 steps) to 50 s (16 k-points, 9 steps) on 16 vCPUs (Intel Xeon), summing to 2.0 min.", "r²SCAN+rVV10 single point with band energies, 2 runs (28 atoms, 16 k-points): 45 s (bands at 41 k-points) and 57 s (bands at 52 k-points) on 16 vCPUs (Intel Xeon).", "r²SCAN+rVV10+SOC single point with band energies (28 atoms, 12 k-points, bands at 11 k-points): 64 s on 16 vCPUs (Intel Xeon).", "Together these used 94 vCPU-minutes."]}}